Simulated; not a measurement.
{"formula": "FrAsCl6", "space_group": "C2/c", "property": "spin–orbit splittings at the band edges", "method": {"name": "r²SCAN with spin–orbit coupling", "program": "dft", "known_error": "In our tests on 11 semiconductors with no atom heavier than tellurium, r²SCAN's split-off energies were typically 5% under the measured ones (in Carrier and Wei, arXiv:cond-mat/0403409), while its gaps are usually too narrow, and its spin splittings have had only one test against measurement (Sakano et al., arXiv:1205.3005)."}, "notes": ["The bands, and so the gap, were made self-consistent with spin–orbit coupling, with no atom moved.", "The crystal has an inversion, which with time reversal keeps every level twofold, so no band's spins are split.", "The remaining notes are on the crystal's structure and ground state.", "Nearly all the compounds of Fr from which the hull is built are copies of like elements' compounds, so a missing competing phase is likelier than usual.", "The gap of a halide in r²SCAN+rVV10 is typically 25 to 35% too narrow, by our tests."], "values": {"r²SCAN_gap_without_the_coupling_eV": 1.59, "r²SCAN_gap_with_the_coupling_eV": 1.57, "valence_top_at": "Γ", "conduction_bottom_at": "Γ", "valence_spin_splitting_meV": 0, "valence_spin_splitting_coefficient_α_eV_Å": 0, "conduction_spin_splitting_meV": 0, "conduction_spin_splitting_coefficient_α_eV_Å": 0}, "structure": {"cell": {"a": 11.951, "b": 6.415, "c": 12.201, "beta": 104.09}, "sites": [["Fr", "4e", 0, 0.145, 0.25], ["As", "4c", 0.25, 0.25, 0], ["Cl", "8f", 0.0742, 0.3549, 0.8969], ["Cl", "8f", 0.1685, 0.0417, 0.5496], ["Cl", "8f", 0.2183, 0.4196, 0.153]], "relaxed_in": "r²SCAN+rVV10", "starting_structure": "a guess, made by putting other elements into another crystal's structure, with its cell estimated from like compounds, by learned potentials and a fit to DFT's volumes"}, "ground_state": {"method": "r²SCAN+rVV10", "program": "dft", "energy_above_hull_meV_per_atom": 0, "magnetic_order": "none"}, "notes_on_the_results": {"notes": ["Without the coupling, neither edge is a threefold level that lies clear of the other bands, so no split-off energy is given."]}, "run_times": {"this_property": ["r²SCAN single point (16 atoms, 24 k-points): 24 s on 4 vCPUs (Intel Xeon).", "r²SCAN single point (16 atoms, 100 k-points): 16 s on 16 vCPUs (Intel Xeon).", "r²SCAN single point with band energies (16 atoms, 24 k-points, bands at 64 k-points): 22 s on 16 vCPUs (Intel Xeon).", "r²SCAN single point with band energies (16 atoms, 24 k-points, bands at 5 k-points): 27 s on 4 vCPUs (Intel Xeon).", "r²SCAN+SOC single point with band energies (16 atoms, 24 k-points, with a search for the band edges over many further k-points): 6.9 min on 16 vCPUs (Intel Xeon).", "Together these used 2.1 vCPU-hours."]}}